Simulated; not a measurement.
{"formula": "ScVPt2Sn2", "space_group": "Pmn2_1", "property": "refractive index and optical absorption", "method": {"name": "r²SCAN by independent particles, moved to HSE06's gap, without excitons, local fields, phonons or spin–orbit coupling", "program": "dft", "known_error": "We have no test on magnets, and in our tests on 54 other crystals with direct gaps over 1.2 eV, it missed the refractive index measured below the gap by 3% on average."}, "notes": ["In a magnet one shift for all transitions is crude, and those within an ion's own shell, which colour many such crystals, are missing. Its magnetic order, with its orbitals, has less symmetry than the given structure, and so adds to any difference between polarisations. Domains, or warmth, would average that part out. If p, d or f levels of Pt form a band edge, spin–orbit coupling mixes them, which can brighten a weak or forbidden transition, though not one that parity forbids.", "HSE06 can open a false gap in a magnetic chalcogenide, pnictide or intermetallic compound of V, Cr, Fe, Co or Ni that is really a metal, or make a real gap far too wide: in one of our tests three times the measured one.", "The onsets share the error of HSE06's gap. In our tests on 44 magnetic insulators of 3d metals, HSE06 missed the measured gap, mostly an edge of absorption, by 0.7 eV on average, and was usually too wide.", "The remaining notes are on the crystal's structure and ground state.", "In an intermetallic compound, boride, carbide or silicide of a transition metal, the gap in r²SCAN can be too wide as well as too narrow.", "r²SCAN can choose the wrong magnetic order, or give one to a crystal that really has none."], "caution": "Some of these results are doubtful; see the notes after them.", "values": {"refractive_index_at_long_wavelengths": 5.79, "electronic_permittivity": 33.5, "refractive_index_at_589_nm": 3.81, "refractive_index_at_589_nm_by_polarisation": {"along a": 3.67, "along b": 4.23, "along c": 3.53}, "birefringence_at_long_wavelengths": 0.338, "birefringence_at_589_nm": 0.641, "abbe_number": null, "onset_of_direct_absorption_at_1_per_μm_eV": 0.4, "onset_above_band_gap_eV": 0.22, "onset_of_direct_absorption_at_10_per_μm_eV": 0.66, "direct_absorption_at_589_nm_per_μm": 46, "efficiency_of_an_ideal_solar_cell_0.5_μm_thick_by_direct_absorption_percent": 1.1}, "structure": {"cell": {"a": 4.424, "b": 8.802, "c": 6.247}, "sites": [["Sc", "2a", 0, 0.1239, 0], ["V", "2a", 0, 0.625, 0.0097], ["Pt", "2a", 0, 0.3842, 0.2646], ["Pt", "2a", 0, 0.8624, 0.2436], ["Sn", "2a", 0, 0.1262, 0.4949], ["Sn", "2a", 0, 0.624, 0.5198]], "relaxed_in": "r²SCAN", "starting_structure": "a calculated one from the Open Quantum Materials Database"}, "ground_state": {"method": "r²SCAN", "program": "dft", "energy_above_hull_meV_per_atom": 0, "magnetic_order": "antiferromagnetic"}, "notes_on_the_results": {"notes": ["Every transition is moved down by 0.08 eV, which makes the least direct gap 0.31 eV, as in HSE06. The band gap in HSE06 is 0.19 eV, and without phonons nothing is absorbed between the two.", "The transition across r²SCAN's least direct gap is weak: its Kane energy 2|p|²/m is 0.02 eV, as a mean over polarisations (0.02 along a, 0.04 along b and 0.00 along c). That is summed over the 2 transitions within about 0.03 eV of the lowest. The first transition at that point whose mean Kane energy is 1 eV or more lies 2.51 eV higher.", "The polarisations' onsets lie close together: their spread, from where one reaches 1 per μm to where all do, is 0.04 eV.", "Up to 7 eV, the mean ε₂, smoothed, has peaks of 27 at 1.1 eV and 11 at 5.7 eV.", "Light of 589 nm lies above the direct gap, so the index there is the real part of a complex one, which we haven't tested and which can change fast with the wavelength. The mean index doesn't rise from 656 nm to 486, where it is 3.73 and 3.54, so it has no Abbe number.", "Sunlight (AM1.5G) offers 69.0 mA/cm² above the band gap of 0.19 eV, of which a film 500 nm thick on a mirror, with no reflection at its front, absorbs 67.4 by direct transitions. With only the radiative loss of a perfect absorber with that gap, a film's efficiency would be 1.1%.", "The order of its spins splits polarisations that the given structure makes alike, so the spread of the onsets is unsure, and the birefringence may owe something to that order.", "The remaining notes are on the crystal's structure and ground state.", "In its magnetic order, a distortion shifts atoms by up to 0.01 Å, which is averaged out in the structure that is given.", "The ground state's band edges weren't searched for again with spin–orbit coupling, so its gap with that may be too wide."]}, "run_times": {"this_property": ["HSE06 single point with band energies (24 atoms, 20 k-points, bands at 8 k-points, spin-polarised): 3.1 min on 32 vCPUs (AMD EPYC).", "HSE06 single point (24 atoms, 20 k-points, spin-polarised): 39 min on 16 vCPUs (AMD EPYC).", "r²SCAN single point with independent-particle optics, 2 runs (24 atoms, 72 k-points, spin-polarised): 2.5 min (1 k-point for the optics, 110 empty bands) and 58 min (173 empty bands) on 16 vCPUs (AMD EPYC).", "Together these used 28 vCPU-hours."]}}